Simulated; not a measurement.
{"formula": "CuNiFe4O8", "space_group": "C2/m", "property": "surface energy and band edges", "of": {"face": "(2 0 -1)", "termination": "half a plane of Cu, with Fe at 0.63 Å beneath it as cut"}, "method": {"name": "r²SCAN+U (U = 2.4 eV on Ni and 2.5 eV on Fe) on a slab, with HSE06 for the band edges that are marked so", "program": "dft"}, "notes": ["The cut leaves half of one plane on each side, and a face that ends in a whole plane can have very different values.", "The cut breaks 9.9 Cu–O (1.97 to 2.31 Å) and 6.6 Fe–O (1.91 Å) bonds per nm², for the two new faces together.", "With a U, the d or f electrons at a face may have several states, and no other was sought.", "The slab is bare and stoichiometric. A learned potential (PET-OMat) chose its cut and starting positions, from which r²SCAN+U relaxed it, with its middle held.", "The remaining notes are on the crystal's structure and ground state.", "r²SCAN binds monovalent Cu in oxides too weakly against divalent Cu and the metal, by about 0.1 eV for each Cu atom in our test against measurement. So it makes Cu₂O unstable against CuO and Cu, though the real one is stable.", "r²SCAN+U can choose the wrong magnetic order, or give one to a crystal that really has none."], "caution": "Some of these results are doubtful; see the notes after them.", "structure": {"cell": {"a": 10.383, "b": 5.872, "c": 5.84, "beta": 124.52}, "sites": [["Cu", "2a", 0, 0, 0], ["Ni", "2c", 0, 0, 0.5], ["Fe", "4e", 0.25, 0.25, 0], ["Fe", "4i", 0.3843, 0, 0.6388], ["O", "4i", 0.2452, 0, 0.7548], ["O", "4i", 0.2695, 0, 0.2504], ["O", "8j", 0.0119, 0.2356, 0.7718]], "relaxed_in": "r²SCAN+U (U = 2.4 eV on Ni and 2.5 eV on Fe)", "starting_structure": "a calculated one from the Materials Project", "slab": {"atoms": 140, "thickness_A": 24.2, "surface_cell": {"a": 5.94, "b": 10.21, "gamma": 90.8}}}, "values": {"surface_energy_J_per_m2": null, "ionisation_energy_eV": null, "electron_affinity_eV": null}, "ground_state": {"method": "r²SCAN+U", "program": "dft", "energy_above_hull_meV_per_atom": 20, "magnetic_order": "ferrimagnetic"}, "notes_on_the_results": {"notes": ["The slab, or the cell that it's set against, may not have kept the crystal's state of spins and orbitals, since the slab has under a quarter of that cell's gap. So its figures are unreliable, and none is given as a value.", "The remaining notes are on the crystal's structure and ground state.", "The crystal has moments on Cu, which has no U, and in our tests on such compounds the gap in r²SCAN+U was typically a third of HSE06's."], "on_the_method": {"known_error": "None applies, since it gives no value."}}, "run_times": {"this_property": ["The learned potential PET-OMat, first guess at the structure, which DFT may not use (14 atoms): 11 s on 4 vCPUs (AMD EPYC).", "The learned potential PET-OMat, screening and relaxations of candidate slabs, 3 runs (at most 96 atoms): from 1.8 min (1 face) to 3.9 min (12 faces) on 16 vCPUs (Intel Xeon), summing to 8.8 min.", "r²SCAN+U single point, 28 runs (spin-polarised): from 13 s (14 atoms, 200 k-points) to 35 min (140 atoms, 60 k-points, cell with vacuum) on 16 vCPUs, summing to 2.9 h.", "r²SCAN+U single point, 4 runs (140 atoms, spin-polarised, cell with vacuum): from 21 min (49 k-points) to 58 min (60 k-points) on 32 vCPUs, summing to 2.5 h.", "r²SCAN+U relaxation in a fixed cell, 13 runs (spin-polarised, cell with vacuum): from 53 s (42 atoms, 16 k-points, 6 steps) to 20 min (140 atoms, 28 k-points, 6 steps) on 16 vCPUs, summing to 75 min.", "r²SCAN+U relaxation in a fixed cell (140 atoms, 28 k-points, spin-polarised, cell with vacuum, 7 steps): 38 min on 32 vCPUs (Intel Xeon).", "HSE06 single point, 4 runs (spin-polarised): from 26 s (14 atoms, 48 k-points) to 18 min (42 atoms, 16 k-points, cell with vacuum) on 16 vCPUs (Intel Xeon), summing to 35 min.", "HSE06 single point, 2 runs (84 atoms, 8 k-points, spin-polarised, cell with vacuum): 20 to 28 min each on 32 vCPUs (Intel Xeon).", "r²SCAN+U single point with band energies, 2 runs (14 atoms, bands at 1 k-point, spin-polarised): 11 s (48 k-points) and 37 s (5×5×5 k-mesh) on 4 vCPUs (Intel Xeon).", "r²SCAN+U single point with band energies (70 atoms, 25 k-points, bands at 28 k-points, spin-polarised, cell with vacuum): 8.0 min on 16 vCPUs (Intel Xeon).", "Together these used 204 vCPU-hours.", "These runs were for 6 cuts of its faces together."]}}